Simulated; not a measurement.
{"material": "amorphous SiO₂/largely crystalline HfO₂ with an oxide layer of 50% Lu and 50% Ti", "family": "dipole layers between amorphous silica and largely crystalline hafnia", "design": {"dopant": "Lu", "codopant": "Ti", "share": 50}, "added_cations_1e14_per_cm2": {"Lu": 3.63, "Ti": 3.63}, "method": "Learned potentials made this structure. NEP89 quenched the two films, and PET-MAD relaxed them, and then, with every mass set to 25 u, melted the middle of the stack at 5000 K, held it at 3200 K for 4.5 ps, cooled it to 1400 K in 9 ps and then to 100 K, and relaxed it. r²SCAN at 500 eV (PAW, Γ point, dipole correction) then relaxed it for up to 12 steps, towards 0.12 eV/Å. Atoms tagged 0 stayed where the potentials put them, and those tagged 2 moved as one body. The undoped stacks' and crystalline oxides' values were calculated beforehand in the DFT code, with the same PAW files. A threshold shift is the vacuum step of a blank, which is the same stack with a layer of HfO₂, less this stack's.", "check_against_measurements": "This method missed its check: for six elements, differences between mean shifts were 0.32 V off, where 0.25 was allowed and predicting no change gives 0.44. That supports a large change's direction, and not its size. The other quantities are unchecked. No measured shift was compared for Lu. Measured with Ti alone, in other stacks: about +0.25 V for 1 nm of its oxide (Maeng et al., Applied Physics Letters 96, 082905, 2010).", "limits": "There is no silicon channel, gate metal or fixed charge, and the layer was put at the interface by hand. The potentials have no explicit long-range electrostatics. PET-MAD's energies favour large dipoles more than r²SCAN's do, so it probably exaggerates differences between layers. The slab's free faces can set its gap. The melt's height is fixed by an assumed volume for each oxide, which the added thickness mostly repeats.", "note": "This is one small glass. Its step scatters from glass to glass by 0.6 to 1.2 V, depending on the layer, so only the mean of many is a prediction. A state's shares are as the DFT code divides it among the atoms, and another division would give other shares.", "zero_of_the_shifts": "The blank only adds HfO₂ to HfO₂, which should shift nothing, yet its vacuum step lies 0.26 ± 0.05 V from that of the stack with no layer, for an unknown cause. So the zero of these shifts is unsure by about that much, and those from the blank were mostly more negative than the measured ones. This layer's mean shift is negative from the blank and positive from the stack with no layer, so the calculation doesn't show which way it moves a threshold.", "threshold_shift_of_all_cells_V": {"mean": -0.128, "standard_error": 0.069, "cells": 127, "mean_from_the_stack_with_no_layer": 0.135}, "r2SCAN": {"vacuum_step_hafnia_less_silica_eV": -0.725, "slab_gap_eV": 3.404, "highest_filled_state_shares": {"O": 0.95, "Si": 0.0, "Hf": 0.04, "Ti": 0.01, "Lu": 0.0}, "lowest_empty_state_shares": {"O": 0.23, "Si": 0.02, "Hf": 0.0, "Ti": 0.75, "Lu": 0.0}, "threshold_shift_V": 0.178, "largest_force_left_eV_per_angstrom": 0.068, "dopants": {"Lu": {"effective_coordination_number": 5.54, "oxygen_bond_angstrom": 2.232, "share_of_its_oxygens_on_Si": 0.57, "share_of_its_oxygens_on_Hf": 0.43}, "Ti": {"effective_coordination_number": 3.85, "oxygen_bond_angstrom": 1.82, "share_of_its_oxygens_on_Si": 0.47, "share_of_its_oxygens_on_Hf": 0.27}}, "Si_O_Si_bridges": 41, "oxygens_on_one_Si": 14, "O_O_bonds": 0}, "structure_from_the_learned_potentials": {"cell_angstrom": [10.5, 10.5, 29.0], "elements": "O O Si Si O O O O O Si O O O Si Si Si O O Si O Si O O Si O Si O Si O O O O O O O Si Si O Si O Si Si Si O O O Si Si O Si O O O O Si O O Si O O O O O O Si O O O O O Si O Hf O O O O Hf Hf Hf O O O O O Hf O Hf O Hf O O O O Hf Hf O O Hf O O O Hf Hf Hf O O O O Hf O O Hf O O Hf Hf O O O O O O O O Hf O Hf O O O O Hf O O O Hf Hf O Hf O O Hf O Ti O O O Lu Lu O Ti Ti O Lu O O O O Ti O O O O Lu O", "tags": "0101110001010011111010110011101101100000001000010100000110111011010100112212122211112121211122221212111212221122211211221221111211121221222112121111111111111111111111", "positions_angstrom": [[4.548, 9.423, 6.25], [9.719, 3.584, 9.356], [1.286, 8.733, 8.859], [1.856, 10.272, 11.484], [7.116, 6.937, 15.009], [2.525, 0.899, 10.482], [8.358, 1.677, 8.42], [8.595, 7.397, 7.714], [8.01, 4.345, 7.525], [4.606, 6.406, 10.221], [7.079, 8.586, 5.76], [8.32, 2.803, 16.068], [4.397, 6.359, 8.637], [4.321, 5.8, 7.14], [5.777, 1.712, 11.322], [9.77, 10.355, 13.298], [8.812, 8.57, 10.015], [8.181, 4.492, 11.477], [9.489, 4.685, 10.488], [0.946, 1.65, 8.402], [9.387, 7.371, 9.096], [2.76, 8.645, 8.172], [6.077, 1.276, 9.776], [5.842, 6.432, 14.209], [8.089, 6.135, 5.534], [7.242, 4.876, 6.181], [8.656, 9.801, 12.279], [2.368, 1.956, 9.264], [9.964, 9.15, 14.379], [6.336, 0.711, 5.278], [4.115, 7.854, 10.716], [3.742, 5.309, 11.004], [6.229, 2.314, 7.318], [9.08, 1.242, 14.007], [2.491, 3.944, 12.816], [0.662, 1.818, 6.792], [0.393, 9.435, 6.184], [3.767, 2.085, 8.252], [6.037, 2.273, 5.72], [2.039, 2.406, 6.216], [8.977, 3.139, 7.989], [6.831, 1.205, 8.318], [9.065, 1.414, 15.691], [0.237, 0.528, 5.885], [6.647, 10.227, 7.697], [4.456, 2.57, 5.579], [3.451, 2.866, 6.835], [7.968, 8.668, 11.386], [1.895, 8.942, 5.743], [3.246, 3.819, 11.341], [9.952, 2.892, 6.706], [6.951, 3.549, 5.208], [3.434, 4.455, 7.117], [9.718, 8.455, 5.591], [8.378, 7.651, 6.126], [4.557, 2.843, 11.444], [2.308, 3.357, 10.087], [3.227, 8.516, 6.598], [0.115, 1.103, 16.035], [0.27, 4.871, 11.408], [8.78, 1.573, 18.802], [3.613, 6.975, 6.27], [6.501, 5.287, 13.09], [6.184, 6.128, 10.556], [6.135, 9.835, 6.2], [8.938, 6.006, 9.774], [0.512, 7.299, 9.036], [8.092, 7.162, 12.164], [0.296, 9.447, 7.798], [5.799, 5.492, 6.574], [7.235, 5.801, 11.716], [1.244, 9.284, 10.358], [1.531, 0.101, 22.262], [5.366, 8.856, 21.783], [9.452, 4.609, 13.936], [0.162, 0.105, 23.735], [1.356, 7.101, 20.179], [9.368, 1.851, 23.362], [1.53, 7.102, 22.261], [9.368, 8.85, 23.365], [4.046, 7.092, 19.807], [6.553, 8.761, 18.049], [6.308, 1.79, 18.04], [3.567, 1.875, 17.917], [5.411, 7.104, 23.741], [7.879, 7.209, 18.113], [8.222, 0.101, 23.79], [5.326, 5.384, 19.599], [2.643, 1.851, 21.978], [0.116, 5.413, 19.699], [1.136, 8.425, 18.038], [6.613, 3.605, 20.016], [0.163, 7.104, 23.735], [8.222, 3.602, 23.789], [4.115, 8.85, 23.366], [6.779, 7.102, 22.267], [4.853, 9.948, 15.118], [0.115, 5.357, 21.778], [2.128, 1.544, 16.451], [7.891, 1.852, 21.978], [6.596, 0.043, 20.082], [3.942, 8.801, 17.911], [7.672, 3.361, 18.277], [1.53, 3.602, 22.261], [5.116, 8.852, 19.66], [8.222, 7.101, 23.792], [5.411, 0.103, 23.739], [7.891, 5.352, 21.978], [1.076, 2.333, 18.038], [4.915, 1.721, 19.599], [7.893, 8.851, 21.979], [5.411, 3.603, 23.741], [4.115, 5.351, 23.367], [9.354, 3.944, 19.208], [1.315, 3.654, 20.161], [4.116, 1.85, 23.368], [7.505, 0.085, 18.219], [6.579, 7.078, 20.064], [0.116, 8.856, 21.778], [5.365, 5.356, 21.784], [1.371, 5.417, 18.157], [0.162, 3.603, 23.733], [2.97, 3.602, 23.789], [2.874, 7.334, 16.152], [2.1, 10.02, 16.147], [0.036, 1.999, 19.639], [9.128, 9.342, 18.485], [6.78, 0.1, 22.267], [4.038, 0.015, 19.952], [0.737, 6.462, 13.756], [6.985, 5.342, 18.048], [2.97, 0.101, 23.79], [2.709, 7.037, 18.205], [0.115, 1.856, 21.776], [2.644, 8.852, 21.975], [0.802, 0.142, 20.05], [9.367, 5.351, 23.363], [6.779, 3.602, 22.267], [5.364, 1.857, 21.783], [2.673, 3.763, 18.357], [9.317, 6.953, 19.492], [2.97, 7.101, 23.788], [0.115, 8.742, 19.684], [2.643, 5.352, 21.976], [3.564, 8.949, 16.153], [3.118, 1.602, 14.572], [0.623, 0.262, 12.462], [4.779, 5.555, 14.967], [3.783, 3.812, 14.636], [10.388, 9.328, 16.517], [4.065, 3.59, 19.852], [4.754, 8.884, 12.053], [0.619, 4.868, 13.203], [3.995, 5.337, 18.021], [7.631, 3.268, 13.709], [6.427, 8.983, 11.203], [8.303, 0.123, 16.307], [5.619, 2.48, 14.456], [7.092, 2.213, 12.038], [4.717, 0.921, 14.118], [2.479, 3.577, 16.217], [3.012, 9.618, 12.387], [5.159, 7.634, 13.303], [9.231, 7.381, 16.596], [9.177, 6.948, 14.516], [5.169, 0.477, 12.291]]}, "structure_after_r2SCAN": {"cell_angstrom": [10.5, 10.5, 29.0], "elements": "O O Si Si O O O O O Si O O O Si Si Si O O Si O Si O O Si O Si O Si O O O O O O O Si Si O Si O Si Si Si O O O Si Si O Si O O O O Si O O Si O O O O O O Si O O O O O Si O Hf O O O O Hf Hf Hf O O O O O Hf O Hf O Hf O O O O Hf Hf O O Hf O O O Hf Hf Hf O O O O Hf O O Hf O O Hf Hf O O O O O O O O Hf O Hf O O O O Hf O O O Hf Hf O Hf O O Hf O Ti O O O Lu Lu O Ti Ti O Lu O O O O Ti O O O O Lu O", "tags": "0101110001010011111010110011101101100000001000010100000110111011010100112212122211112121211122221212111212221122211211221221111211121221222112121111111111111111111111", "positions_angstrom": [[4.548, 9.423, 6.25], [9.743, 3.612, 9.334], [1.286, 8.733, 8.859], [1.966, 10.274, 11.426], [7.328, 7.066, 14.927], [2.641, 0.853, 10.396], [8.358, 1.677, 8.42], [8.595, 7.397, 7.714], [8.01, 4.345, 7.525], [4.696, 6.424, 10.205], [7.079, 8.586, 5.76], [8.706, 2.907, 15.962], [4.397, 6.359, 8.637], [4.321, 5.8, 7.14], [5.865, 1.752, 11.305], [9.916, 10.446, 13.174], [8.868, 8.641, 9.96], [8.317, 4.55, 11.503], [9.582, 4.73, 10.459], [0.946, 1.65, 8.402], [9.396, 7.399, 9.085], [2.76, 8.645, 8.172], [6.08, 1.287, 9.76], [6.035, 6.528, 14.18], [8.089, 6.135, 5.534], [7.242, 4.876, 6.181], [8.741, 9.914, 12.208], [2.388, 1.952, 9.25], [10.174, 9.243, 14.228], [6.336, 0.711, 5.278], [4.212, 7.864, 10.707], [3.85, 5.303, 10.97], [6.229, 2.314, 7.318], [9.295, 1.36, 13.877], [2.601, 4.006, 12.788], [0.662, 1.818, 6.792], [0.393, 9.435, 6.184], [3.767, 2.085, 8.252], [6.037, 2.273, 5.72], [2.039, 2.406, 6.216], [8.977, 3.139, 7.989], [6.831, 1.205, 8.318], [9.436, 1.525, 15.554], [0.237, 0.528, 5.885], [6.647, 10.227, 7.697], [4.456, 2.57, 5.579], [3.451, 2.866, 6.835], [8.046, 8.763, 11.34], [1.895, 8.942, 5.743], [3.321, 3.83, 11.311], [9.952, 2.892, 6.706], [6.951, 3.549, 5.208], [3.434, 4.455, 7.117], [9.718, 8.455, 5.591], [8.378, 7.651, 6.126], [4.629, 2.861, 11.455], [2.344, 3.335, 10.105], [3.227, 8.516, 6.598], [0.503, 1.236, 15.798], [0.401, 4.945, 11.307], [9.223, 1.627, 18.656], [3.613, 6.975, 6.27], [6.647, 5.384, 13.046], [6.283, 6.15, 10.509], [6.135, 9.835, 6.2], [8.942, 6.041, 9.786], [0.512, 7.299, 9.036], [8.201, 7.259, 12.105], [0.296, 9.447, 7.798], [5.799, 5.492, 6.574], [7.366, 5.884, 11.66], [1.283, 9.27, 10.356], [2.027, 0.154, 22.096], [5.862, 8.909, 21.617], [9.673, 4.777, 13.88], [0.659, 0.158, 23.569], [1.838, 7.157, 20.003], [9.864, 1.904, 23.196], [2.027, 7.154, 22.095], [9.864, 8.903, 23.199], [4.524, 7.142, 19.672], [6.957, 8.834, 17.898], [6.751, 1.854, 17.893], [3.989, 1.93, 17.767], [5.908, 7.157, 23.575], [8.283, 7.284, 18.011], [8.719, 0.154, 23.625], [5.782, 5.434, 19.439], [3.139, 1.904, 21.813], [0.57, 5.459, 19.54], [1.521, 8.439, 17.847], [7.081, 3.654, 19.87], [0.66, 7.157, 23.57], [8.719, 3.655, 23.623], [4.612, 8.903, 23.2], [7.276, 7.155, 22.101], [5.28, 10.036, 15.109], [0.612, 5.41, 21.612], [2.508, 1.609, 16.315], [8.387, 1.905, 21.813], [7.06, 0.1, 19.938], [4.301, 8.888, 17.831], [8.131, 3.418, 18.127], [2.027, 3.655, 22.096], [5.556, 8.919, 19.52], [8.719, 7.154, 23.626], [5.908, 0.156, 23.574], [8.388, 5.406, 21.812], [1.489, 2.383, 17.883], [5.374, 1.793, 19.454], [8.39, 8.904, 21.813], [5.908, 3.656, 23.575], [4.611, 5.404, 23.201], [9.818, 3.992, 19.055], [1.791, 3.704, 19.994], [4.612, 1.903, 23.202], [7.931, 0.148, 18.086], [7.062, 7.142, 19.902], [0.613, 8.909, 21.613], [5.861, 5.409, 21.618], [1.808, 5.462, 17.996], [0.659, 3.656, 23.568], [3.467, 3.655, 23.623], [3.295, 7.426, 16.032], [2.445, 10.092, 16.027], [0.479, 2.054, 19.493], [9.545, 9.4, 18.349], [7.277, 0.154, 22.102], [4.503, 0.092, 19.83], [0.932, 6.65, 13.538], [7.423, 5.401, 17.905], [3.467, 0.154, 23.624], [3.142, 7.082, 18.087], [0.612, 1.909, 21.611], [3.141, 8.905, 21.809], [1.251, 0.194, 19.864], [9.864, 5.404, 23.198], [7.276, 3.655, 22.101], [5.861, 1.91, 21.617], [3.118, 3.814, 18.214], [9.786, 6.999, 19.315], [3.466, 7.154, 23.623], [0.564, 8.791, 19.509], [3.139, 5.405, 21.811], [3.938, 9.047, 16.078], [3.523, 1.654, 14.451], [0.748, 0.375, 12.339], [5.012, 5.632, 14.964], [4.108, 3.874, 14.47], [10.758, 9.398, 16.358], [4.531, 3.656, 19.702], [4.85, 8.927, 12.022], [0.81, 5.025, 13.101], [4.425, 5.399, 17.888], [7.896, 3.351, 13.596], [6.507, 9.054, 11.137], [8.721, 0.214, 16.18], [5.993, 2.624, 14.447], [7.202, 2.28, 11.955], [5.149, 1.013, 14.129], [2.867, 3.633, 16.077], [3.11, 9.624, 12.336], [5.304, 7.718, 13.29], [9.576, 7.479, 16.43], [9.381, 7.074, 14.383], [5.313, 0.515, 12.286]]}, "run_times": ["melt and quench of 2 cells with the learned potential PET-MAD, 64 runs (166 atoms): 2,174 to 5,168 s each on 4 vCPUs (AMD EPYC, Intel Xeon).", "r²SCAN relaxation, 128 runs (166 atoms): 127 to 1,199 s each on 16 vCPUs (AMD EPYC, Intel Xeon).", "HSE06 single point, 3 runs (166 atoms): 508 to 997 s each on 16 vCPUs (AMD EPYC, Intel Xeon)."]}